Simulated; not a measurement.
{"formula": "BeO", "space_group": "P4_2/mnm", "property": "Seebeck coefficient against doping and temperature", "of": {"carriers": "electrons"}, "method": {"name": "Boltzmann equation at a constant relaxation time, on r²SCAN's bands with spin–orbit coupling", "program": "The DFT code and BoltzTraP2 26.3.1"}, "notes": ["BoltzTraP2 interpolated the bands from 153 k-points that symmetry leaves distinct, and misses further points near the edges by about 2 meV.", "Each mass is that of one parabolic band with as many electrons and the same conductivity or Seebeck coefficient.", "The values without an axis are for grains of all orientations side by side.", "While one sign of carrier conducts, the coefficient depends on how the relaxation time changes with energy, and not on its length. The second set of values has scattering in proportion to the density of states, which in doped crystals missed measurements by more, nearly always falling short, and sometimes had the wrong sign.", "The highest power factor is sought among the dopings of 10¹⁷ to 10²¹ per cm³ that give the coefficient the carriers' own sign, and leave the Fermi level within 0.5 eV of the gap.", "Doping only moves the Fermi level in the static crystal's bands, which is crude at 10²¹ per cm³. Phonon drag and polarons are left out, and whether the crystal can be so doped or so heated isn't calculated.", "The remaining notes are on the crystal's structure and ground state.", "A real form can lie above another if it is made at high pressure or temperature. DFT can also misrank two forms, as r²SCAN puts rutile above anatase, and hcp Co above bcc.", "The gap in r²SCAN is typically 20 to 30% too narrow, by our tests."], "caution": "Some of these results are doubtful; see the notes after them.", "structure": {"cell": {"a": 4.604, "c": 2.683}, "sites": [["Be", "4f", 0.1733, 0.1733, 0], ["O", "4g", 0.1889, 0.8111, 0]], "relaxed_in": "r²SCAN", "starting_structure": "a calculated one from the Materials Project"}, "values": {"net_doping_per_cm3": [1e+18, 1e+19, 1e+20, 1e+21], "seebeck_coefficient_microvolt_per_K": {"300 K": [-424, -232, -79, null], "600 K": [-514, -318, -140, null], "900 K": [-568, -371, -184, null]}, "seebeck_coefficient_with_scattering_by_density_of_states_microvolt_per_K": {"300 K": [-374, -187, -52, null], "600 K": [-465, -270, -100, null], "900 K": [-517, -320, -138, null]}, "seebeck_coefficient_by_axis_microvolt_per_K": {"a": {"300 K": [-423, -231, -78, null], "600 K": [-514, -318, -139, null], "900 K": [-567, -370, -183, null]}, "c": {"300 K": [-424, -232, -79, null], "600 K": [-515, -319, -141, null], "900 K": [-570, -372, -186, null]}}, "conductivity_over_relaxation_time_1e18_per_ohm_m_s": {"300 K": [0.048, 0.47, 4.6, null], "600 K": [0.046, 0.46, 4.5, null], "900 K": [0.045, 0.44, 4.3, null]}, "conductivity_over_relaxation_time_by_axis_1e18_per_ohm_m_s": {"a": {"300 K": [0.046, 0.45, 4.4, null], "600 K": [0.044, 0.44, 4.3, null], "900 K": [0.043, 0.42, 4.1, null]}, "c": {"300 K": [0.051, 0.51, 5.0, null], "600 K": [0.05, 0.5, 4.9, null], "900 K": [0.049, 0.49, 4.8, null]}}, "fermi_level_above_the_conduction_band_bottom_eV": {"300 K": [-0.06, 0.0, 0.13, null], "600 K": [-0.18, -0.06, 0.11, null], "900 K": [-0.32, -0.14, 0.08, null]}, "conductivity_mass_in_electron_masses": {"300 K": [0.59, 0.6, 0.62, null], "600 K": [0.61, 0.61, 0.63, null], "900 K": [0.63, 0.63, 0.65, null]}, "seebeck_mass_in_electron_masses": {"300 K": [0.58, 0.58, 0.59, null], "600 K": [0.59, 0.59, 0.59, null], "900 K": [0.59, 0.6, 0.6, null]}, "highest_power_factor_over_relaxation_time_1e10_W_per_m_K2_s": {"300 K": 3.2, "600 K": 8.7, "900 K": 16}, "doping_at_that_power_factor_per_cm3": {"300 K": 4e+19, "600 K": 1e+20, "900 K": 2e+20}, "seebeck_coefficient_at_that_power_factor_microvolt_per_K": {"300 K": -130, "600 K": -135, "900 K": -136}, "gap_of_these_bands_eV": 8.08}, "ground_state": {"method": "r²SCAN", "program": "dft", "energy_above_hull_meV_per_atom": 15, "magnetic_order": "none"}, "notes_on_the_results": {"notes": ["The bands have a gap of 8.08 eV, against a gap of 8.09 eV without spin–orbit coupling.", "Within 0.3 eV of their bottom, the conduction bands have minima at Γ (one valley).", "A null Seebeck coefficient at one doping is where the Fermi level would lie over 0.5 eV beyond the gap, which wasn't calculated.", "The remaining notes are on the crystal's structure and ground state.", "The crystal lies 15 meV per atom above another structure of this formula, a measured one (COD 9008861) in space group P6_3mc."], "on_the_method": {"known_error": "In our only tests with gaps over 1 eV in r²SCAN, on three oxides and TiCoSb, whose gaps reach 2.2 eV, it fell short of all 14 measured coefficients, typically by a third."}}, "run_times": {"this_property": ["r²SCAN+SOC single point with band energies (8 atoms, 160 k-points, bands at 80 k-points): 6 s on 16 vCPUs (AMD EPYC).", "r²SCAN+SOC single point with band energies, 2 runs (8 atoms, 160 k-points): 7 s (bands at 37 k-points) and 9 s (bands at 56 k-points) on 4 vCPUs (AMD EPYC).", "BoltzTraP2, band interpolation and Boltzmann transport (8 atoms, 7 bands, 153 irreducible k-points): 7 s on 4 vCPUs (AMD EPYC).", "BoltzTraP2, band interpolation and search for valleys (8 atoms, 7 bands, 153 irreducible k-points): 4 s on 4 vCPUs (AMD EPYC).", "Together these used 3.4 vCPU-minutes."]}}